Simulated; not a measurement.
{"formula": "V2MnAl", "space_group": "Immm", "property": "orbital make-up of the electronic states", "method": {"name": "r²SCAN, with Löwdin's projections of the states", "program": "our DFT code", "known_error": "In our tests on 61 crystals, our DFT code and VASP agreed within 0.05 eV on a centre and 1 point on a share nine times in ten, but another choice of orbitals often changes a share by 10 to 60% of itself, and typically moves a centre by 0.1 eV, or by 0.3 for an early metal's d and 0.7 for a metal's p."}, "notes": ["Our DFT code projects the states on free atoms' orbitals, made orthogonal by Löwdin's method, and our own script averages over energy, so counts and shares are approximate.", "A shell's centre is the mean energy of the middle 80% of its filled states, over all its element's atoms, and its marks are the means around their 10% and 90% points. Its count includes its share of the bonds, so a formally empty shell has one too.", "Energies are from the Fermi level, and states are counted down to −12 eV, or −17 for V 3d and Al 3p. A shell may have gaps between its marks, so its centre is a mean and needn't be a level. Weight in a distant band can pull a mark far out, and the centre too.", "Densities of states are of both spins, and are converged to about 5%, except beside narrow peaks and in dips. Those at the Fermi level are averaged over about 0.1 eV, so beside a steep edge they take in its tail.", "The rest of the states lies in shells that aren't named, such as most elements' outer s, or in no orbital, as between the atoms. Most metals' empty p shells aren't projected on, so their neighbours' counts and shares take in part of that weight.", "The remaining notes are on the crystal's structure and ground state.", "r²SCAN can give a metal moments that are too large, or that the real one lacks, and can choose the wrong order."], "structure": {"cell": {"a": 3.06, "b": 4.208, "c": 8.484}, "sites": [["V", "4i", 0, 0, 0.2386], ["Mn", "2b", 0, 0.5, 0.5], ["Al", "2d", 0.5, 0, 0.5]], "relaxed_in": "r²SCAN", "starting_structure": "a calculated one from the Alexandria database"}, "values": {"filled_shells": {"V 3d": {"electrons_per_atom": 4.0, "centre_eV": -1.31, "lower_mark_eV": -3.2, "upper_mark_eV": -0.3}, "Mn 3d": {"electrons_per_atom": 5.8, "centre_eV": -2.17, "lower_mark_eV": -3.5, "upper_mark_eV": -0.7}, "Al 3p": {"electrons_per_atom": 2.6, "centre_eV": -2.84, "lower_mark_eV": -5.6, "upper_mark_eV": -0.6}}, "states_at_the_fermi_level_per_eV_per_atom": 0.85, "mean_states_per_eV_per_atom_in_ranges_from_the_fermi_level": {"−1.5 to 0 eV": 1.32, "−0.3 to 0 eV": 1.11, "0 to 0.3 eV": 0.57, "0 to 1.5 eV": 0.48}, "shares_at_the_fermi_level_percent": {"V 3d": 66, "Mn 3d": 14, "Al 3p": 7, "the rest": 14}, "states_at_the_fermi_level_per_eV_per_atom_of_its_element": {"V 3d": 1.12, "Mn 3d": 0.47, "Al 3p": 0.24}}, "ground_state": {"method": "r²SCAN", "program": "our DFT code", "energy_above_hull_meV_per_atom": 53, "magnetic_order": "antiferromagnetic"}, "notes_on_the_results": {"notes": ["Within 1.5 eV of the Fermi level the density of states, per eV and atom and averaged over about 0.1 eV, is highest (1.53) at −0.50 eV. Within 1.5 eV of the Fermi level it is lowest (0.14) at +0.85 eV."]}, "run_times": {"this_property": ["Our DFT code, r²SCAN single point with density of states (8 atoms, 540 k-points, 2,688-point k-mesh for the density of states, spin-polarised): 27 s on 16 vCPUs (AMD EPYC)."]}}